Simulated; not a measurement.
{"formula": "Tb2Ti2O5S2", "space_group": "I4/mmm", "property": "doping limits", "method": {"name": "r²SCAN supercells of the charged native defects, at one k-point, corrected for their size, and set against HSE06's band edges", "program": "VASP 6.6.1, with our DFT code for the band edges and the permittivity, and pydefect 0.10.1 for the correction", "known_error": "Where two crystals' limits differed by 0.75 eV or more, the one with the lower value had reached the higher measured carrier density in 26 of 26 p-type pairs, mostly against three oxides, and 36 of 47 n-type ones, and in wide gaps the limits can be too hopeful by 0.7 eV or more."}, "notes": ["The limits are from vacancies of Tb, Ti, O and S; interstitial Tb, Ti, O and S; the antisites O on Tb, O on Ti, S on Tb, S on Ti, Tb on O, Tb on S, Ti on O, Ti on S, Ti on Tb and Tb on Ti. Net charges are in brackets, with any spin. With its electrons paired, each is taken at its usual charges, or, if it has none, at growing charges of both signs, up to one that is too great for it, and beyond 4 only as far as its ions' full charges lead. Unpaired electrons are tried where one of those states has a level for them. A listed state needn't be the defect's stable one anywhere in the gap, and at a high charge may include carriers that the host traps beside it. The supercell has 99 atoms, and its images lie 11.3 Å apart. There, at one mean-value k-point, away from Γ, VASP relaxed 103 defect structures with PBEsol, and then, with r²SCAN, each defect's best at each charge that it held. A relaxation stops, often at its first step in the second functional, once it is predicted to gain under 4 meV more in the first or 8 meV in the second, and that gain is counted. One that runs out of steps may have up to 50 meV left. The size correction (after Kumagai and Oba) uses a static permittivity of 24 to 42 by axis.", "A limit is the Fermi level at which the first of these native defects costs nothing, and says nothing of whether a dopant dissolves or is shallow.", "The remaining notes are on the crystal's structure and ground state.", "Tb is calculated as trivalent, with its 4f electrons held in the core, so their moment and levels are left out. Its PAW file is pslibrary's, regenerated with an added f projector that was set by agreement with VASP.", "Tb's filled 4f level can really lie above the anions' bands, and narrow the gap greatly."], "values": {"host_band_gap_eV": 1.89, "p_type_limit_above_valence_band_eV": 0.37, "n_type_limit_below_conduction_band_eV": -0.81, "growth_for_these_limits": "the best for each doping"}, "structure": {"cell": {"a": 3.778, "c": 22.951}, "sites": [["Tb", "4e", 0, 0, 0.3339], ["Ti", "4e", 0, 0, 0.0783], ["O", "2a", 0, 0, 0], ["O", "8g", 0, 0.5, 0.099], ["S", "4e", 0, 0, 0.2046]], "relaxed_in": "r²SCAN", "starting_structure": "a measured one from the Crystallography Open Database"}, "ground_state": {"method": "r²SCAN", "program": "our DFT code", "energy_above_hull_meV_per_atom": 0, "magnetic_order_without_4f_moments": "none"}, "notes_on_the_results": {"notes": ["Aligned by the mean electrostatic potential, HSE06's valence-band top lies 0.34 eV below r²SCAN's, and its conduction-band bottom 0.47 eV above r²SCAN's, whose gap is 1.08 eV with the supercell's settings. The 4f electrons of Tb are held in the core, so any band edge, level or trapping that they would bring is left out. The chemical potentials are bounded by the crystal's competing phases, calculated in our DFT code with r²SCAN at 0 K, and by O₂ at 1000 K and 1 bar, with free energies from CODATA and the NIST-JANAF tables. Any lower form of its own formula is ignored.", "p-type limit: 0.37 eV, counted from the valence-band top into the gap. With the Fermi level there, interstitial Tb (3+) costs nothing. This is in the growth that favours p-type doping most, with chemical potentials, counted from the elements at 0 K, of −6.45 eV for Tb, −4.97 eV for Ti, −2.51 eV for O and 0.00 eV for S, in equilibrium with elemental S, solid TiO₂ from the Materials Project and solid Tb₂Ti₂O₇ from the Materials Project.", "In that growth, with the Fermi level at the valence-band top, the formation energies, in the order in which the donors would pin it, are −1.11 eV for interstitial Tb (3+), −0.95 eV for Tb on O (5+), −0.25 eV for the S vacancy (2+), 0.74 eV for Ti on O (6+), 0.29 eV for the O vacancy (2+), 0.58 eV for interstitial Ti (4+), 1.01 eV for Ti on O (5+, spin 1/2), 0.91 eV for interstitial Ti (3+, spin 1/2), 2.08 eV for Ti on S (6+), 2.03 eV for Ti on O (4+), 3.49 eV for Ti on S (5+, spin 1/2), 0.77 eV for Ti on Tb (+), 4.16 eV for Tb on S (5+), 4.08 eV for Ti on S (4+), 4.76 eV for Tb on S (4+, spin 1/2), 4.41 eV for Ti on O (3+, spin 1/2), 1.66 eV for S on Tb (+), 5.98 eV for Tb on S (3+), 5.76 eV for Ti on O (2+), 4.28 eV for O on Tb (+) and 8.89 eV for O on Ti (+, spin 1/2). Interstitial Tb (3+) has 8 O at 2.41 to 2.51 Å.", "n-type limit: −0.81 eV, counted from the conduction-band bottom into the gap, and so inside the band. Only with the Fermi level there would the Tb vacancy (3−) cost nothing. This is in the growth that favours n-type doping most, with chemical potentials, counted from the elements at 0 K, of −3.71 eV for Tb, −1.58 eV for Ti, −4.26 eV for O and −1.73 eV for S, in equilibrium with solid Tb₂O₂S from the Materials Project, solid Ti₃S₄ (structure by analogy) and solid Tb₃Ti₄O₁₂ (structure by analogy). The limit depends on how stable solid Ti₃S₄ and solid Tb₃Ti₄O₁₂ really are, for which only a predicted structure was used.", "In that growth, with the Fermi level at the conduction-band bottom, the formation energies, in the order in which the acceptors would pin it, are 2.43 eV for the Tb vacancy (3−), 1.86 eV for interstitial O (2−), 3.94 eV for the Ti vacancy (4−), 2.35 eV for interstitial S (2−), 1.23 eV for Tb on Ti (−), 6.14 eV for O on Tb (3−), 10.39 eV for O on Ti (4−), 6.74 eV for O on Tb (2−, spin 1/2), 6.56 eV for S on Tb (−), 13.22 eV for O on Ti (2−) and 7.55 eV for O on Tb (−). Around the Tb vacancy (3−), its 4 nearest O (at first 2.44 Å away) move about 0.2 Å outwards, and its 5 nearest S (at first 2.81 to 2.97 Å away) move by under 0.05 Å on average.", "O on Tb (3+), O on Tb (2+), O on Ti (2+), S on Tb (3+), S on Tb (2+), S on Ti (2+) and S on Ti (+) are left out, since each doesn't hold that charge here, and takes electrons from the valence band or from distant atoms. The S vacancy (+), Tb on O (+), Tb on O (3+), Tb on S (+), Ti on S (2+), the S vacancy (2−), the S vacancy (−), O on Tb (5−), O on Tb (4−), O on Ti (6−), O on Ti (5−), S on Tb (3−), S on Tb (2−), S on Ti (2−), S on Ti (−), Tb on O (−), Tb on S (−), Ti on O (2−), Ti on O (−), Ti on S (2−) and Ti on S (−) are left out, since each doesn't hold that charge here, and gives electrons to the conduction band or to distant atoms. Whether a defect holds a charge was tested only in PBEsol or r²SCAN, so a state that is left out might be held with the Fermi level between r²SCAN's band edge and HSE06's. The n-type limit lies beyond r²SCAN's own band edge, so such a state could pin the Fermi level sooner. Far inside a band, a charge state that wasn't calculated can form first. So may one that the defect doesn't hold at the band's edge. Such a limit can therefore be too hopeful, by up to about 1 eV.", "The remaining notes are on the crystal's structure and ground state.", "At its size, the gap in r²SCAN is typically 20 to 40% too narrow, by our tests, and can be under half the real one."]}, "run_times": {"this_property": ["Our DFT code, r²SCAN single point (11 atoms, 72 k-points): 11 s on 4 vCPUs (AMD EPYC).", "Our DFT code, HSE06 single point with band energies (11 atoms, 147 k-points, bands at 1 k-point): 84 s on 16 vCPUs (AMD EPYC).", "Our DFT code, r²SCAN single point with band energies (11 atoms, 144 k-points, bands at 4 k-points): 11 s on 4 vCPUs (AMD EPYC).", "Our DFT code, r²SCAN DFPT Γ-point phonons, permittivity and Born charges with their ground state (11 atoms, 128 k-points, 512-point k-mesh for the field's response in a reduced basis, 1,536-point k-mesh for the sum of the electric susceptibility): 8.1 min on 16 vCPUs (AMD EPYC).", "pydefect, finite-size charge corrections, 135 runs: 2 to 3 s each on 4 vCPUs (AMD EPYC), summing to 5.8 min.", "Its runs, timed or not, include those on the perfect crystal, and any on an element, but not those behind its hull of competing phases."]}}